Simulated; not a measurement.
{"formula": "Na3Mn2Cl8", "space_group": "C2/m", "property": "orbital make-up of the electronic states", "method": {"name": "r²SCAN+U+rVV10 (U = 1.7 eV on Mn), with Löwdin's projections of the states", "program": "our DFT code", "known_error": "In our tests on eleven compounds of Cr to Ni, VASP's U, which acts on other orbitals than our DFT code's, gave the d states 1 to 9 points more of the valence edge, in one made the lowest empty state another band's, and moved the d states' centre up by up to 0.4 eV and the anion's p down by up to 0.6 in the five where those were compared, while another choice of orbitals often changes a share by 10 to 60% of itself."}, "notes": ["Our DFT code projects the states on free atoms' orbitals, made orthogonal by Löwdin's method, and our own script averages over energy, so counts and shares are approximate.", "A shell's centre is the mean energy of the middle 80% of its filled states, over all its element's atoms, and its marks are the means around their 10% and 90% points. Its count includes its share of the bonds, so a formally empty shell has one too.", "Energies are from the Fermi level, and states are counted down to −12 eV, or −17 for Cl 3p. A shell may have gaps between its marks, so its centre is a mean and needn't be a level. Weight in a distant band can pull a mark far out, and the centre too.", "The U lowers the filled states of the shell that it acts on and raises the empty ones, so these figures depend on its size.", "Densities of states are of both spins, and are converged to about 5%, except beside narrow peaks and in dips. Those at the Fermi level are averaged over about 0.1 eV, so beside a steep edge they take in its tail.", "The rest of the states lies in shells that aren't named, such as most elements' outer s, or in no orbital, as between the atoms. Most metals' empty p shells aren't projected on, so their neighbours' counts and shares take in part of that weight.", "The remaining notes are on the crystal's structure and ground state.", "r²SCAN+U+rVV10 can choose the wrong magnetic order, or give one to a crystal that really has none."], "caution": "The crystal's structure or ground state is in some doubt; see the notes after the results.", "values": {"filled_shells": {"Mn 3d": {"electrons_per_atom": 5.1, "centre_eV": -3.64, "lower_mark_eV": -4.5, "upper_mark_eV": -1.3}, "Cl 3p": {"electrons_per_atom": 5.6, "centre_eV": -2.32, "lower_mark_eV": -4.0, "upper_mark_eV": -1.1}}, "states_at_the_fermi_level_per_eV_per_atom": 0.53, "mean_states_per_eV_per_atom_in_ranges_from_the_fermi_level": {"−1.5 to 0 eV": 0.69, "−0.3 to 0 eV": 0.25, "0 to 0.3 eV": 0.25, "0 to 1.5 eV": 0.05}, "shares_at_the_fermi_level_percent": {"Cl 3p": 64, "Mn 3d": 34, "the rest": 3}, "states_at_the_fermi_level_per_eV_per_atom_of_its_element": {"Mn 3d": 1.16, "Cl 3p": 0.55}}, "structure": {"cell": {"a": 13.132, "b": 7.536, "c": 6.343, "beta": 107.05}, "sites": [["Na", "2a", 0, 0, 0], ["Na", "4h", 0, 0.2592, 0.5], ["Mn", "4i", 0.2506, 0, 0.502], ["Cl", "4i", 0.1332, 0, 0.7271], ["Cl", "4i", 0.3607, 0, 0.2712], ["Cl", "8j", 0.1413, 0.2467, 0.263]], "relaxed_in": "r²SCAN+U+rVV10 (U = 1.7 eV on Mn)", "starting_structure": "a calculated one from the Alexandria database"}, "ground_state": {"method": "r²SCAN+U+rVV10", "program": "our DFT code", "energy_above_hull_meV_per_atom": 56, "magnetic_order": "ferromagnetic"}, "notes_on_the_results": {"notes": ["Within 1.5 eV of the Fermi level the density of states, per eV and atom and averaged over about 0.1 eV, is highest (1.74) at −1.20 eV. It stays above half of that from −1.88 to −0.98 eV, which reaches beyond those 1.5 eV. Within 1.5 eV of the Fermi level it is lowest (0.000) at the upper end of that range.", "The remaining notes are on the crystal's structure and ground state.", "The crystal's relaxation moved far from the starting structure.", "The electrons with a U may settle in several states, and this is the lowest that a search found in this cell.", "The crystal comes out as a metal with its U, which suits insulators: a U favours moments, and an order of charges or orbitals that would open a gap can be missed."]}, "run_times": {"this_property": ["Our DFT code, r²SCAN+U+rVV10 single point with density of states (13 atoms, 6×6×6 k-mesh, 11×11×11 k-mesh for the density of states, spin-polarised): 3.6 min on 16 vCPUs (Intel Xeon)."]}}